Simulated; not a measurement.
{"formula": "IrIn5", "space_group": "Pmma", "property": "Bader charges", "method": {"name": "r²SCAN, with Bader's analysis of the density", "program": "our DFT code", "known_error": "In our tests on over 100 crystals, our DFT code's and VASP's mean charges of an element differed by 0.01 e in the median, and by about 0.3 e at most, in perchlorates, where our DFT code's match a calculation with all the electrons."}, "notes": ["Sites are numbered by element in the order of the structure's list, and are given only where an element's atoms differ by 0.05 e or more.", "A Bader charge is not an oxidation state: in a salt it's usually smaller, and in an alloy it also counts how the atoms share the space.", "Our own script averages the atoms' charges, and gives any maximum of the density on a bond between two like atoms of a non-metal or metalloid to those atoms.", "Electrons between the atoms, as in an electride, count as an atom's unless the density has a maximum there.", "The values leave out spin–orbit coupling."], "structure": {"cell": {"a": 8.874, "b": 4.182, "c": 7.378}, "sites": [["Ir", "2e", 0.25, 0, 0.1987], ["In", "2a", 0, 0, 0], ["In", "2e", 0.25, 0, 0.5704], ["In", "2f", 0.25, 0.5, 0.9102], ["In", "4j", 0.06, 0.5, 0.3139]], "relaxed_in": "r²SCAN", "starting_structure": "a calculated one from the Alexandria database"}, "values": {"mean_charges_e": {"Ir": -1.31, "In": 0.26}, "charges_of_unlike_sites_e": {"In1": 0.38, "In2": 0.29, "In3": 0.14, "In4": 0.25}, "mean_basin_volumes_Å3": {"Ir": 23.6, "In": 22.7}}, "ground_state": {"method": "r²SCAN", "program": "our DFT code", "energy_above_hull_meV_per_atom": 16, "magnetic_order": "none"}, "run_times": {"this_property": ["Our DFT code, r²SCAN single point with Bader charges (12 atoms, 320 k-points): 16 s on 16 vCPUs (AMD EPYC)."]}}